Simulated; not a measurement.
{"formula": "Sc6Ru5Si", "space_group": "Cmmm", "property": "orbital make-up of the electronic states", "method": {"name": "r²SCAN, with Löwdin's projections of the states", "program": "our DFT code", "known_error": "In our tests on 61 crystals, our DFT code and VASP agreed within 0.05 eV on a centre and 1 point on a share nine times in ten, but another choice of orbitals often changes a share by 10 to 60% of itself, and typically moves a centre by 0.1 eV, or by 0.3 for an early metal's d and 0.7 for a metal's p."}, "notes": ["Our DFT code projects the states on free atoms' orbitals, made orthogonal by Löwdin's method, and our own script averages over energy, so counts and shares are approximate.", "A shell's centre is the mean energy of the middle 80% of its filled states, over all its element's atoms, and its marks are the means around their 10% and 90% points. Its count includes its share of the bonds, so a formally empty shell has one too.", "Energies are from the Fermi level, and states are counted down to −12 eV, or −17 for Sc 3d and Si 3p. A shell may have gaps between its marks, so its centre is a mean and needn't be a level. Weight in a distant band can pull a mark far out, and the centre too.", "Densities of states are of both spins, and are converged to about 5%, except beside narrow peaks and in dips. Those at the Fermi level are averaged over about 0.1 eV, so beside a steep edge they take in its tail.", "The rest of the states lies in shells that aren't named, such as most elements' outer s, or in no orbital, as between the atoms. Most metals' empty p shells aren't projected on, so their neighbours' counts and shares take in part of that weight.", "The d shell of Sc is wide enough to take in part of the neighbours' states, so its weight in the filled states and at the Fermi level can be too high."], "structure": {"cell": {"a": 4.504, "b": 13.566, "c": 6.463}, "sites": [["Sc", "4k", 0, 0, 0.2397], ["Sc", "8n", 0, 0.3298, 0.246], ["Ru", "2b", 0.5, 0, 0], ["Ru", "4i", 0, 0.1661, 0], ["Ru", "4j", 0, 0.1631, 0.5], ["Si", "2c", 0.5, 0, 0.5]], "relaxed_in": "r²SCAN", "starting_structure": "a calculated one from the Alexandria database"}, "values": {"filled_shells": {"Sc 3d": {"electrons_per_atom": 1.8, "centre_eV": -2.06, "lower_mark_eV": -3.6, "upper_mark_eV": -0.6}, "Ru 4d": {"electrons_per_atom": 7.5, "centre_eV": -1.94, "lower_mark_eV": -3.3, "upper_mark_eV": -0.8}, "Si 3p": {"electrons_per_atom": 3.1, "centre_eV": -3.09, "lower_mark_eV": -4.5, "upper_mark_eV": -1.1}}, "states_at_the_fermi_level_per_eV_per_atom": 0.49, "mean_states_per_eV_per_atom_in_ranges_from_the_fermi_level": {"−1.5 to 0 eV": 1.04, "−0.3 to 0 eV": 0.38, "0 to 0.3 eV": 0.55, "0 to 1.5 eV": 0.39}, "shares_at_the_fermi_level_percent": {"Sc 3d": 37, "Ru 4d": 30, "Si 3p": 5, "the rest": 28}, "states_at_the_fermi_level_per_eV_per_atom_of_its_element": {"Sc 3d": 0.36, "Ru 4d": 0.35, "Si 3p": 0.27}}, "ground_state": {"method": "r²SCAN", "program": "our DFT code", "energy_above_hull_meV_per_atom": 32, "magnetic_order": "none"}, "notes_on_the_results": {"notes": ["Within 1.5 eV of the Fermi level the density of states, per eV and atom and averaged over about 0.1 eV, is highest (1.86) at −1.45 eV. Within 1.5 eV of the Fermi level it is lowest (0.16) at +0.85 eV."]}, "run_times": {"this_property": ["Our DFT code, r²SCAN single point with density of states (12 atoms, 384 k-points, 2,250-point k-mesh for the density of states): 42 s on 16 vCPUs (AMD EPYC)."]}}